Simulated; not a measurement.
{"formula": "Ca3MgAl8", "space_group": "R3m", "property": "orbital make-up of the electronic states", "method": {"name": "r²SCAN, with Löwdin's projections of the states", "program": "our DFT code", "known_error": "In our tests on 61 crystals, our DFT code and VASP agreed within 0.05 eV on a centre and 1 point on a share nine times in ten, but another choice of orbitals often changes a share by 10 to 60% of itself, and typically moves a centre by 0.1 eV, or by 0.3 for an early metal's d and 0.7 for a metal's p."}, "notes": ["Our DFT code projects the states on free atoms' orbitals, made orthogonal by Löwdin's method, and our own script averages over energy, so counts and shares are approximate.", "A shell's centre is the mean energy of the middle 80% of its filled states, over all its element's atoms, and its marks are the means around their 10% and 90% points. Its count includes its share of the bonds, so a formally empty shell has one too.", "Energies are from the Fermi level, and states are counted down to −17 eV. A shell may have gaps between its marks, so its centre is a mean and needn't be a level. Weight in a distant band can pull a mark far out, and the centre too.", "Densities of states are of both spins, and are converged to about 5%, except beside narrow peaks and in dips. Those at the Fermi level are averaged over about 0.1 eV, so beside a steep edge they take in its tail.", "The rest of the states lies in shells that aren't named, such as most elements' outer s, or in no orbital, as between the atoms. Most metals' empty p shells aren't projected on, so their neighbours' counts and shares take in part of that weight.", "The empty d shell of Ca is projected on for the shares, and not for the counts.", "The d shell of Ca is wide enough to take in part of the neighbours' states, so its weight at the Fermi level can be too high."], "structure": {"cell": {"a": 5.591, "c": 27.303}, "sites": [["Ca", "3a", 0, 0, 0], ["Ca", "3a", 0, 0, 0.1259], ["Ca", "3a", 0, 0, 0.5027], ["Mg", "3a", 0, 0, 0.6267], ["Al", "3a", 0, 0, 0.3138], ["Al", "3a", 0, 0, 0.8133], ["Al", "9b", 0.1665, 0.8335, 0.3958], ["Al", "9b", 0.1669, 0.8331, 0.8979]], "relaxed_in": "r²SCAN", "starting_structure": "a calculated one from the Alexandria database"}, "values": {"filled_shells": {"Al 3p": {"electrons_per_atom": 2.5, "centre_eV": -3.03, "lower_mark_eV": -7.0, "upper_mark_eV": -0.5}}, "states_at_the_fermi_level_per_eV_per_atom": 0.43, "mean_states_per_eV_per_atom_in_ranges_from_the_fermi_level": {"−1.5 to 0 eV": 0.43, "−0.3 to 0 eV": 0.48, "0 to 0.3 eV": 0.39, "0 to 1.5 eV": 0.4}, "shares_at_the_fermi_level_percent": {"Al 3p": 53, "Ca 3d": 23, "the rest": 24}, "states_at_the_fermi_level_per_eV_per_atom_of_its_element": {"Ca 3d": 0.4, "Al 3p": 0.34}}, "ground_state": {"method": "r²SCAN", "program": "our DFT code", "energy_above_hull_meV_per_atom": 8, "magnetic_order": "none"}, "notes_on_the_results": {"notes": ["Within 1.5 eV of the Fermi level the density of states, per eV and atom and averaged over about 0.1 eV, is highest (0.51) at −0.45 eV. Within 1.5 eV of the Fermi level it is lowest (0.23) at the upper end of that range."]}, "run_times": {"this_property": ["Our DFT code, r²SCAN single point with density of states, 2 runs (12 atoms, 8×8×8 k-mesh, 14×14×14 k-mesh for the density of states): 32 to 46 s each on 16 vCPUs (AMD EPYC).", "Of these, the runs added for the analysis of the shells (methods run: r²SCAN) used 12 vCPU-minutes.", "Of these, the runs added for the analysis of the Fermi level (methods run: r²SCAN) used 8.5 vCPU-minutes.", "A calculation may also rest on runs that weren't added for it."]}}